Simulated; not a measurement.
{"formula": "Ag2Ga2SeS3", "space_group": "C2", "property": "point defect", "of": {"defect": "S vacancy", "site": ["S", "4c", 0.249, 0.2322, 0.2919]}, "method": {"name": "r²SCAN supercell at one k-point, searched from several starting structures in PBEsol, corrected for its size, and set against HSE06's band edges", "program": "VASP 6.6.1, with our DFT code for the band edges and the permittivity, and pydefect 0.10.1 for the correction", "known_error": "Seven anion vacancies' levels were 0.6 eV from measured ones on average; formation energies were 0.5 eV off for Schottky and Frenkel pairs, nearly all in halides, and a like calculation of neutral oxygen vacancies was 0.8 eV off."}, "notes": ["Only the nearest neighbours are listed, so longer bonds may be left out.", "The remaining notes are on the crystal's structure and ground state.", "r²SCAN puts Cu's and Ag's filled d levels too high, so such a compound's gap is typically 0.6 to 1.1 eV too narrow, and can close."], "values": {"host_band_gap_eV": 2.03, "stable_charges": [2, 0, -1], "transition_levels": [{"charges": "+2/0", "above_valence_band_eV": 0.62, "below_conduction_band_eV": 1.41}, {"charges": "0/-1", "above_valence_band_eV": 1.64, "below_conduction_band_eV": 0.39}], "formation_energy_with_fermi_level_at_valence_band_top_eV": {"+2": 0.25, "0": 1.49, "-1": 3.12, "-2": 5.18}, "formation_energy_with_fermi_level_in_mid_gap_eV": 1.49, "growth_for_these_energies": {"favours_the_defect": "most", "chemical_potentials_from_elements_at_0_K_eV": {"S": -0.96}, "in_equilibrium_with": ["elemental Ag", "solid AgGaS₂ from the Materials Project", "solid GaSe from the Materials Project"]}, "opposite_growth": {"chemical_potentials_from_elements_at_0_K_eV": {"S": -0.18}, "in_equilibrium_with": ["elemental Se", "solid AgGaS₂ from the Materials Project"], "adds_to_formation_energy_eV": 0.78}, "unpaired_electrons": {"+2": 0, "0": 0, "-1": 1}, "capture_of_a_carrier": {"charge_before": -1, "captures": "hole", "zero_phonon_line_eV": 1.64, "relaxation_energy_eV": 0.26, "mean_phonon_energy_meV": 24, "huang_rhys_factor": 10.8, "classical_barrier_to_nonradiative_capture_eV": 1.79, "emission_peak_if_radiative_eV": 1.37, "emission_width_at_300_K_eV": 0.28}}, "structure": {"cell": {"a": 11.988, "b": 5.763, "c": 5.877, "beta": 118.54}, "sites": [["Ag", "4c", 0.135, 0, 0.871], ["Ga", "4c", 0.126, 0.4825, 0.3803], ["Se", "2a", 0, 0.7101, 0], ["S", "2b", 0, 0.2732, 0.5], ["S", "4c", 0.249, 0.2322, 0.2919]], "relaxed_in": "r²SCAN", "starting_structure": "a calculated one from the Materials Project"}, "ground_state": {"method": "r²SCAN", "program": "our DFT code", "energy_above_hull_meV_per_atom": 3, "magnetic_order": "none"}, "notes_on_the_results": {"notes": ["Charges from +2 to −2 were calculated, in a supercell of 48 atoms whose images lie 10.6 Å apart. There, at one mean-value k-point, away from Γ, VASP relaxed 14 defect structures with PBEsol, and then, with r²SCAN, the best at each charge that the defect held. A relaxation stops, often at its first step in the second functional, once it is predicted to gain under 4 meV more in the first or 8 meV in the second, and that gain is counted. One that runs out of steps may have up to 50 meV left. The size correction (after Kumagai and Oba) uses a static permittivity of 9.4 to 9.6 by axis. Of two sites it is on the one that is lowest at a charge of +2, by 0.05 eV in PBEsol. Its other charges were started only there, and on another site its levels may differ.", "Aligned by the mean electrostatic potential, HSE06's valence-band top lies 0.45 eV below r²SCAN's, and its conduction-band bottom 0.22 eV above r²SCAN's, whose gap is 1.36 eV with the supercell's settings. Unless it is said below, a deep level stays put while those edges move, so its depth changes by that edge's shift.", "The level (+2/0) takes more than one electron at once (negative U), and there the charge +1 lies 0.74 eV higher with its electron self-trapped (and its self-interaction taken out).", "At a charge of +2, its 2 nearest Ga (at first 2.29 Å away) move about 0.85 Å outwards, and its 2 nearest Ag (at first 2.55 Å away) move about 0.65 Å outwards. At a charge of 0, one Ag atom nearby moves 1.2 Å towards the site, and then has 1 Ag at 2.68 Å, 1 Se at 2.70 Å, 2 Ga at 2.83 to 2.87 Å and 1 S at 2.83 Å, while one other Ag atom moves 1.1 Å towards the site. At a charge of −1, with one unpaired electron and 55% of the atoms' spin on two Ga, one Se and one S, one Ag atom nearby moves 1.3 Å towards the site, and then has 1 Ag at 2.69 Å, 1 Se at 2.71 Å, 2 Ga at 2.72 to 2.83 Å and 1 S at 2.86 Å, while one other Ag atom moves 1.2 Å towards the site.", "These energies put the crystal 3 meV per atom above its competing phases of other formulas, which is within the functional's error, so it is taken as level with them, which narrows the chemical potentials' range or fixes them.", "At a charge of −1 the defect can capture a hole from the valence-band top, which frees 1.64 eV. The atoms then move, by 4.2 amu^½ Å in mass-weighted distance, and give 0.26 eV to phonons, so the emission peaks at 1.37 eV. Of that relaxation, 0.08 eV is the correction for the cell's size, mostly for the ions' polarisation beyond it. The motion and its forces are only those within the cell. By the forces that set off that motion, the phonons' mean energy is 24 meV, and so the Huang–Rhys factor is 11. That makes the band 0.19 eV wide at half its height in the cold, and 0.28 eV at 300 K. The two states' parabolas cross 1.8 eV up, which is the classical barrier to capture without light. Any error in HSE06's gap passes into these energies. Stiff modes rule the phonons' mean energy, so the Huang–Rhys factor is a lower bound. In our tests in GaN, this method's emission peaks were 0.15 to 0.9 eV too low.", "With the Fermi level at the valence-band top, the formation energy is 1.60 eV at a charge of +1. By these runs that charge is never stable."]}, "run_times": {"this_property": ["Our DFT code, r²SCAN single point (8 atoms, 60 k-points): 12 s on 4 vCPUs (AMD EPYC).", "Our DFT code, HSE06 single point with band energies (8 atoms, 100 k-points, bands at 3 k-points): 99 s on 16 vCPUs (AMD EPYC).", "Our DFT code, r²SCAN single point with band energies (8 atoms, 5×5×5 k-mesh, bands at 4 k-points): 16 s on 4 vCPUs (AMD EPYC).", "Our DFT code, r²SCAN DFPT Γ-point phonons, permittivity and Born charges with their ground state (8 atoms, 128 k-points, 726-point k-mesh for the density and further k-points of its own for the field's response): 2.3 min on 16 vCPUs (AMD EPYC).", "pydefect, finite-size charge corrections, 19 runs: 2 to 4 s each on 4 vCPUs, summing to 55 s.", "Its runs, timed or not, include those on the perfect crystal, and any on an element, but not those behind its hull of competing phases."]}}